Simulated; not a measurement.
{"formula": "AgCu2PS4", "space_group": "Pmn2_1", "property": "vacancy", "of": {"defect": "S vacancy", "site": ["S", "2a", 0, 0.1344, 0.5936], "charge": 0}, "method": {"name": "r²SCAN supercell, relaxed in a fixed cell", "program": "dft", "known_error": "In 25 pure metals the vacancy's energy was 0.3 eV from the measured one on average and up to 1.1 eV off, and five vacancies other than O's in compounds with a gap were 0.2 to 1.1 eV too low; no alloy or metallic compound was checked, and of magnetic compounds only two oxides, whose O vacancies were 0.3 and 0.9 eV too high."}, "notes": ["It is in a supercell of 64 atoms that repeats every 11.6 Å.", "In the compound the chemical potential of S is at most its element's, and wherever it is lower, the vacancy costs less by as much.", "Only the neutral defect was calculated, though in a crystal with a gap a charged one may cost less.", "An element's sites are numbered in the order in which the structure lists them.", "The remaining notes are on the crystal's structure and ground state.", "r²SCAN puts Cu's and Ag's filled d levels too high, so such a compound's gap is typically 0.6 to 1.1 eV too narrow, and can close."], "structure": {"cell": {"a": 7.634, "b": 6.267, "c": 6.176}, "sites": [["Ag", "2a", 0, 0.1481, 0], ["Cu", "4b", 0.2486, 0.3189, 0.501], ["P", "2a", 0, 0.813, 0.5087], ["S", "2a", 0, 0.1344, 0.5936], ["S", "2a", 0, 0.7789, 0.1741], ["S", "4b", 0.2204, 0.6624, 0.6334]], "relaxed_in": "r²SCAN", "starting_structure": "a calculated one from the Materials Project"}, "values": {"formation_energy_with_its_atom_put_in_its_element_eV": 1.63, "the_same_with_no_atom_moved_eV": 2.53, "element_as": "orthorhombic S₈ (space group Fddd)", "change_of_net_moment_muB": 0.0}, "ground_state": {"method": "r²SCAN", "program": "dft", "energy_above_hull_meV_per_atom": 0, "magnetic_order": "none"}, "notes_on_the_results": {"notes": ["Of the sites that DFT relaxed, the cheapest is S1.", "Relaxing moves the nearest atoms: 1 P by 0.22 Å inwards; 2 Cu by 0.69 Å outwards on average. The distances that shorten by 0.4 Å or more, to under 3.6 Å, are 1 Ag–P from 3.69 to 2.62 Å, 2 Ag–Cu from 3.85 to 3.20 Å and 2 Cu–Cu from 3.84 to 3.34 Å. One further Ag atom moves by 0.9 Å.", "The crystal's gap in r²SCAN is 1.52 eV, and the vacancy leaves no level deep in it, and no free electrons or holes. Its filled levels lie in the valence band or near it, so any electrons that it frees lie that low, which doesn't rule out a deep donor.", "A learned potential (PET-OMat) gave DFT its first guesses. It also pushed the atoms around this vacancy to look for other minima, and the lowest that it reached in that way led DFT to a higher form. From the undistorted crystal, DFT reached the same energy. Also relaxed: S3 from a pushed guess, 0.04 eV higher (its largest move is Ag's 1.00 Å and its shortest new contact is Ag–P at 2.54 Å); S3 from its first guess, 0.07 eV higher (its largest move is Cu's 0.71 Å and its shortest new contact is Ag–Cu at 2.90 Å); S2, 0.07 eV higher (its largest move is Ag's 1.25 Å and its shortest new contact is Ag–P at 2.59 Å); S1 from a pushed guess, 0.39 eV higher."]}, "run_times": {"this_property": ["The learned potential PET-OMat, relaxations of a supercell with a vacancy (63 atoms, 3 defect positions): 61 s on 16 vCPUs (Intel Xeon).", "r²SCAN relaxation in a fixed cell, 9 runs (8 k-points): from 31 s (64 atoms, 5 steps) to 1.9 min (63 atoms, 6 steps) on 16 vCPUs (AMD EPYC), summing to 7.7 min.", "r²SCAN single point, 23 runs (63 atoms): from 18 s (8 k-points) to 99 s (8 k-points, spin-polarised) on 16 vCPUs (AMD EPYC), summing to 16 min.", "r²SCAN single point, 2 runs (16 atoms): 11 s (32 k-points) and 16 s (64 k-points) on 4 vCPUs (AMD EPYC).", "Together these used 6.5 vCPU-hours.", "Its runs, timed or not, include those on the perfect crystal, but not any shared ones behind its element's energy."]}}